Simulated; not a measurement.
{"material": "amorphous SiO₂/largely crystalline HfO₂ with an oxide layer of 50% Sr and 50% Ta", "family": "dipole layers between amorphous silica and largely crystalline hafnia", "design": {"dopant": "Ta", "codopant": "Sr", "share": 50}, "added_cations_1e14_per_cm2": {"Sr": 3.63, "Ta": 3.63}, "method": "Learned potentials made this structure. NEP89 quenched the two films, and PET-MAD relaxed them, and then, with every mass set to 25 u, melted the middle of the stack at 5000 K, held it at 3200 K for 4.5 ps, cooled it to 1400 K in 9 ps and then to 100 K, and relaxed it. r²SCAN at 500 eV (PAW, Γ point, dipole correction) then relaxed it for up to 12 steps, towards 0.12 eV/Å. Atoms tagged 0 stayed where the potentials put them, and those tagged 2 moved as one body. The undoped stacks' and crystalline oxides' values were calculated beforehand in the DFT code, with the same PAW files. A threshold shift is the vacuum step of a blank, which is the same stack with a layer of HfO₂, less this stack's.", "check_against_measurements": "This method missed its check: for six elements, differences between mean shifts were 0.32 V off, where 0.25 was allowed and predicting no change gives 0.44. That supports a large change's direction, and not its size. The other quantities are unchecked. Measured with Sr alone, in other stacks: the most negative of five caps of unknown dose (Kirsch et al., Applied Physics Letters, 2008), whose shifts were 0.25 to 0.6 V in size (Sivasubramani et al., VLSI Symposium 2007).", "limits": "There is no silicon channel, gate metal or fixed charge, and the layer was put at the interface by hand. The potentials have no explicit long-range electrostatics. PET-MAD's energies favour large dipoles more than r²SCAN's do, so it probably exaggerates differences between layers. The slab's free faces can set its gap. The melt's height is fixed by an assumed volume for each oxide, which the added thickness mostly repeats.", "note": "This is one small glass. Its step scatters from glass to glass by 0.6 to 1.2 V, depending on the layer, so only the mean of many is a prediction. A state's shares are as the DFT code divides it among the atoms, and another division would give other shares.", "zero_of_the_shifts": "The blank only adds HfO₂ to HfO₂, which should shift nothing, yet its vacuum step lies 0.26 ± 0.05 V from that of the stack with no layer, for an unknown cause. So the zero of these shifts is unsure by about that much, and those from the blank were mostly more negative than the measured ones.", "threshold_shift_of_all_cells_V": {"mean": -0.627, "standard_error": 0.074, "cells": 128, "mean_from_the_stack_with_no_layer": -0.362}, "r2SCAN": {"vacuum_step_hafnia_less_silica_eV": -1.002, "slab_gap_eV": 3.392, "highest_filled_state_shares": {"O": 0.97, "Si": 0.0, "Hf": 0.03, "Sr": 0.0, "Ta": 0.0}, "lowest_empty_state_shares": {"O": 0.36, "Si": 0.0, "Hf": 0.13, "Sr": 0.0, "Ta": 0.51}, "threshold_shift_V": -0.498, "largest_force_left_eV_per_angstrom": 0.065, "dopants": {"Sr": {"effective_coordination_number": 5.49, "oxygen_bond_angstrom": 2.559, "share_of_its_oxygens_on_Si": 0.41, "share_of_its_oxygens_on_Hf": 0.64}, "Ta": {"effective_coordination_number": 4.94, "oxygen_bond_angstrom": 1.94, "share_of_its_oxygens_on_Si": 0.28, "share_of_its_oxygens_on_Hf": 0.67}}, "Si_O_Si_bridges": 43, "oxygens_on_one_Si": 10, "O_O_bonds": 0}, "structure_from_the_learned_potentials": {"cell_angstrom": [10.5, 10.5, 30.0], "elements": "O Si O O O O Si O O O Si O O O Si O O Si O Si O Si O O O Si O Si Si O Si Si O O O O Si O O O O O Si O O O O O Si Si Si Si O O O O O O O O Si O O Si Si Si O O Si O Si O O Hf O Hf Hf Hf Hf O Hf O Hf Hf O O Hf O Hf O Hf O Hf O O Hf O O O Hf O Hf O O O O O O O O O O Hf O O O O O O O O O O O Hf Hf Hf O Hf O O Hf O O O O Hf O Hf O Hf O O O O O Sr Ta O O Ta O Sr Sr O O O Ta O O O Sr O O Ta O", "tags": "0101000010011010010001010111010000100011110111101101010110111110100100111122112212211212121122221111122122211221212221111222122111121211122221211111111111111111111111", "positions_angstrom": [[2.121, 7.28, 5.49], [6.169, 8.53, 10.198], [10.264, 1.556, 8.224], [2.485, 2.195, 17.038], [2.691, 8.242, 7.979], [8.355, 8.876, 7.044], [4.831, 10.38, 6.373], [0.05, 10.174, 6.264], [4.969, 0.434, 11.9], [6.27, 8.581, 8.612], [0.687, 0.964, 7.001], [2.501, 9.38, 11.842], [1.465, 2.715, 10.167], [10.127, 7.461, 5.861], [1.663, 7.94, 11.742], [0.096, 8.623, 8.276], [5.405, 4.219, 6.639], [6.007, 5.538, 10.327], [1.073, 3.748, 7.829], [0.381, 2.865, 8.984], [3.674, 9.359, 5.795], [8.138, 3.219, 10.715], [3.021, 3.514, 5.966], [7.181, 0.818, 13.106], [0.8, 4.905, 5.506], [3.016, 1.28, 15.758], [3.404, 10.299, 16.177], [0.712, 0.801, 13.717], [0.868, 6.426, 6.073], [0.693, 3.676, 12.581], [1.425, 3.586, 6.254], [3.498, 0.993, 8.596], [4.831, 1.484, 5.899], [4.603, 10.494, 7.966], [7.019, 9.722, 10.887], [6.742, 6.724, 6.882], [9.913, 8.779, 6.814], [4.023, 2.496, 8.198], [3.242, 0.634, 10.11], [6.646, 4.772, 15.596], [6.578, 7.033, 10.699], [4.939, 5.228, 11.517], [6.857, 8.356, 7.126], [3.241, 3.272, 12.004], [2.463, 7.001, 12.751], [9.476, 3.322, 9.764], [7.193, 4.459, 10.29], [1.055, 6.288, 7.692], [1.756, 2.731, 11.754], [4.392, 4.2, 12.671], [1.317, 7.613, 8.582], [9.859, 8.522, 13.608], [0.813, 2.128, 5.851], [0.075, 7.99, 12.225], [2.126, 0.716, 7.743], [9.823, 1.656, 13.728], [8.597, 3.474, 12.249], [6.137, 9.443, 6.13], [7.215, 1.849, 10.699], [1.539, 7.441, 10.176], [3.811, 10.046, 11.157], [8.362, 9.137, 13.546], [4.168, 2.043, 14.983], [5.452, 5.758, 7.253], [6.609, 0.627, 11.641], [3.242, 7.932, 6.461], [4.287, 6.706, 6.646], [4.605, 8.732, 10.61], [4.372, 2.923, 6.655], [5.309, 5.519, 8.859], [9.747, 3.264, 13.348], [6.681, 4.056, 18.211], [4.446, 10.065, 20.907], [5.938, 5.828, 17.368], [2.603, 3.409, 22.489], [4.353, 4.823, 22.975], [5.025, 9.473, 17.177], [9.452, 2.316, 20.479], [4.353, 10.07, 22.989], [6.107, 5.935, 22.695], [6.354, 7.763, 20.462], [9.602, 3.405, 22.493], [0.853, 4.821, 22.975], [2.739, 9.098, 20.229], [9.613, 0.657, 19.431], [2.603, 0.683, 22.693], [9.444, 9.278, 20.234], [4.352, 8.696, 24.46], [2.556, 7.244, 17.409], [7.849, 3.448, 24.448], [5.99, 0.606, 19.882], [4.335, 4.744, 20.905], [9.604, 2.154, 24.077], [2.602, 8.657, 22.505], [4.349, 3.451, 24.446], [0.854, 10.069, 22.989], [4.453, 7.271, 16.445], [6.109, 6.111, 19.424], [0.812, 2.067, 21.089], [9.568, 5.636, 19.876], [2.423, 0.499, 19.458], [7.855, 4.821, 22.979], [0.852, 6.255, 24.506], [7.578, 9.899, 20.866], [4.354, 1.012, 24.506], [6.1, 3.411, 22.491], [6.1, 8.658, 22.506], [9.658, 6.032, 17.936], [7.351, 2.112, 20.256], [0.854, 1.011, 24.507], [0.856, 3.45, 24.446], [1.878, 5.233, 16.612], [2.603, 7.402, 24.084], [5.604, 0.684, 17.945], [7.858, 6.255, 24.509], [9.603, 0.678, 22.698], [6.105, 0.683, 22.695], [0.925, 5.374, 20.854], [3.918, 4.967, 13.996], [9.716, 4.149, 14.65], [0.846, 9.504, 20.904], [9.604, 5.933, 22.691], [9.601, 8.654, 22.504], [4.353, 6.256, 24.504], [6.205, 3.885, 20.125], [7.852, 10.068, 22.991], [6.103, 2.159, 24.076], [7.972, 4.702, 20.872], [2.67, 2.076, 20.56], [9.76, 8.749, 18.404], [9.733, 3.712, 19.156], [2.604, 2.16, 24.075], [3.662, 5.668, 18.478], [2.602, 5.935, 22.69], [4.565, 4.002, 16.667], [1.019, 8.044, 16.59], [9.336, 7.695, 16.778], [7.853, 1.01, 24.51], [9.605, 7.401, 24.084], [0.853, 8.696, 24.46], [6.105, 7.404, 24.086], [3.982, 7.332, 20.692], [7.848, 8.695, 24.462], [6.018, 8.921, 18.951], [2.405, 3.72, 19.354], [8.852, 9.894, 16.067], [1.168, 5.632, 14.257], [5.744, 3.199, 15.089], [0.388, 9.764, 13.941], [7.066, 1.911, 15.473], [7.581, 10.445, 14.803], [6.066, 9.536, 15.335], [0.743, 0.005, 17.546], [8.753, 3.853, 16.858], [1.519, 1.251, 12.381], [3.378, 8.87, 18.287], [1.8, 7.242, 19.357], [2.911, 3.999, 17.515], [1.569, 1.248, 15.005], [5.697, 3.336, 13.189], [8.402, 7.369, 20.341], [4.632, 7.253, 13.886], [4.78, 2.249, 20.19], [7.387, 7.076, 16.895], [2.842, 5.837, 20.304], [9.836, 7.36, 14.729]]}, "structure_after_r2SCAN": {"cell_angstrom": [10.5, 10.5, 30.0], "elements": "O Si O O O O Si O O O Si O O O Si O O Si O Si O Si O O O Si O Si Si O Si Si O O O O Si O O O O O Si O O O O O Si Si Si Si O O O O O O O O Si O O Si Si Si O O Si O Si O O Hf O Hf Hf Hf Hf O Hf O Hf Hf O O Hf O Hf O Hf O Hf O O Hf O O O Hf O Hf O O O O O O O O O O Hf O O O O O O O O O O O Hf Hf Hf O Hf O O Hf O O O O Hf O Hf O Hf O O O O O Sr Ta O O Ta O Sr Sr O O O Ta O O O Sr O O Ta O", "tags": "0101000010011010010001010111010000100011110111101101010110111110100100111122112212211212121122221111122122211221212221111222122111121211122221211111111111111111111111", "positions_angstrom": [[2.121, 7.28, 5.49], [6.267, 8.519, 10.196], [10.264, 1.556, 8.224], [2.779, 2.178, 16.936], [2.691, 8.242, 7.979], [8.355, 8.876, 7.044], [4.831, 10.38, 6.373], [0.05, 10.174, 6.264], [5.075, 0.444, 11.846], [6.27, 8.581, 8.612], [0.687, 0.964, 7.001], [2.622, 9.333, 11.832], [1.513, 2.666, 10.115], [10.127, 7.461, 5.861], [1.798, 7.894, 11.708], [0.096, 8.623, 8.276], [5.405, 4.219, 6.639], [6.071, 5.545, 10.3], [1.073, 3.748, 7.829], [0.381, 2.865, 8.984], [3.674, 9.359, 5.795], [8.201, 3.216, 10.723], [3.021, 3.514, 5.966], [7.306, 0.825, 13.053], [0.8, 4.905, 5.506], [3.309, 1.267, 15.658], [3.686, 10.285, 16.083], [0.948, 0.764, 13.675], [0.868, 6.426, 6.073], [0.847, 3.624, 12.525], [1.425, 3.586, 6.254], [3.498, 0.993, 8.596], [4.831, 1.484, 5.899], [4.603, 10.494, 7.966], [7.129, 9.71, 10.859], [6.742, 6.724, 6.882], [9.913, 8.779, 6.814], [4.023, 2.496, 8.198], [3.293, 0.595, 10.106], [6.877, 4.813, 15.468], [6.701, 7.018, 10.648], [5.01, 5.292, 11.504], [6.857, 8.356, 7.126], [3.394, 3.239, 11.871], [2.606, 6.923, 12.674], [9.515, 3.363, 9.755], [7.24, 4.449, 10.31], [1.055, 6.288, 7.692], [1.899, 2.691, 11.68], [4.507, 4.173, 12.598], [1.317, 7.613, 8.582], [10.077, 8.541, 13.587], [0.813, 2.128, 5.851], [0.228, 7.977, 12.201], [2.126, 0.716, 7.743], [10.035, 1.593, 13.708], [8.729, 3.399, 12.246], [6.137, 9.443, 6.13], [7.3, 1.842, 10.65], [1.6, 7.409, 10.152], [3.912, 10.029, 11.149], [8.627, 9.231, 13.474], [4.467, 2.006, 14.866], [5.452, 5.758, 7.253], [6.716, 0.623, 11.602], [3.242, 7.932, 6.461], [4.287, 6.706, 6.646], [4.717, 8.701, 10.654], [4.372, 2.923, 6.655], [5.309, 5.519, 8.859], [9.921, 3.202, 13.307], [6.937, 4.043, 18.091], [4.788, 10.039, 20.789], [6.192, 5.845, 17.263], [2.944, 3.388, 22.367], [4.694, 4.802, 22.853], [5.33, 9.466, 17.081], [9.792, 2.297, 20.363], [4.694, 10.049, 22.867], [6.449, 5.914, 22.573], [6.692, 7.756, 20.347], [9.943, 3.384, 22.371], [1.194, 4.799, 22.853], [3.075, 9.085, 20.104], [9.943, 0.641, 19.307], [2.944, 0.662, 22.571], [9.786, 9.271, 20.123], [4.693, 8.675, 24.338], [2.839, 7.21, 17.293], [8.19, 3.426, 24.326], [6.324, 0.588, 19.763], [4.674, 4.727, 20.786], [9.945, 2.133, 23.955], [2.943, 8.636, 22.383], [4.691, 3.43, 24.324], [1.195, 10.047, 22.867], [4.721, 7.237, 16.309], [6.432, 6.115, 19.308], [1.144, 2.026, 20.994], [9.886, 5.611, 19.752], [2.766, 0.486, 19.342], [8.196, 4.8, 22.857], [1.194, 6.234, 24.384], [7.912, 9.877, 20.743], [4.695, 0.991, 24.384], [6.441, 3.389, 22.369], [6.442, 8.637, 22.384], [9.884, 5.995, 17.804], [7.686, 2.092, 20.116], [1.195, 0.99, 24.385], [1.197, 3.428, 24.324], [2.142, 5.202, 16.538], [2.945, 7.381, 23.962], [5.9, 0.679, 17.832], [8.2, 6.233, 24.387], [9.944, 0.656, 22.576], [6.446, 0.662, 22.573], [1.252, 5.349, 20.735], [4.019, 4.893, 13.939], [9.912, 4.094, 14.604], [1.186, 9.48, 20.782], [9.946, 5.912, 22.569], [9.942, 8.633, 22.382], [4.694, 6.235, 24.382], [6.521, 3.861, 20.013], [8.193, 10.047, 22.869], [6.445, 2.138, 23.954], [8.31, 4.673, 20.742], [2.997, 2.06, 20.452], [10.098, 8.721, 18.302], [10.077, 3.683, 19.034], [2.945, 2.138, 23.953], [3.987, 5.643, 18.356], [2.943, 5.914, 22.568], [4.847, 3.967, 16.539], [1.306, 7.99, 16.455], [9.568, 7.678, 16.713], [8.195, 0.988, 24.388], [9.946, 7.38, 23.962], [1.195, 8.675, 24.338], [6.446, 7.383, 23.964], [4.304, 7.317, 20.564], [8.19, 8.674, 24.34], [6.334, 8.918, 18.843], [2.736, 3.703, 19.257], [9.14, 9.953, 16.002], [1.324, 5.611, 14.239], [5.997, 3.227, 14.968], [0.671, 9.722, 13.941], [7.37, 1.987, 15.384], [7.861, 10.519, 14.755], [6.373, 9.573, 15.277], [1.069, -0.053, 17.395], [8.965, 3.759, 16.794], [1.706, 1.21, 12.313], [3.68, 8.832, 18.166], [2.106, 7.207, 19.243], [3.208, 3.976, 17.413], [1.854, 1.248, 14.912], [5.868, 3.372, 13.06], [8.739, 7.348, 20.22], [4.793, 7.172, 13.754], [5.116, 2.222, 20.087], [7.609, 7.138, 16.818], [3.17, 5.817, 20.192], [10.002, 7.357, 14.679]]}, "run_times": ["melt and quench of 2 cells with the learned potential PET-MAD, 64 runs (166 atoms): 3,141 to 6,192 s each on 4 vCPUs (AMD EPYC).", "r²SCAN relaxation, 128 runs (166 atoms): 117 to 1,399 s each on 16 vCPUs (AMD EPYC, Intel Xeon).", "HSE06 single point, 4 runs (166 atoms): 472 to 750 s each on 16 vCPUs (AMD EPYC, Intel Xeon)."]}